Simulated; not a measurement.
{"formula": "Hf3Si2", "space_group": "P4/mbm", "property": "core-level shift in X-ray photoemission", "of": {"line": "Hf 4f", "reference": "hafnium, in space group 194"}, "method": {"name": "r²SCAN without spin–orbit coupling, with a core electron lifted to the Fermi level on one atom in a supercell of 40 atoms, and the valence electrons relaxed (ΔSCF). Our own script subtracts the reference crystal's result", "program": "VASP 6.6.1", "known_error": "In our tests on 43 lines of metals it missed the measured shifts by 0.3 eV on average, and Pd's and Pt's in intermetallics were about 0.6 too high."}, "notes": ["The sites of Hf are numbered as the structure lists them, and a value without a site is the mean over its atoms.", "A positive shift is a higher binding energy than the reference's. The initial-state part is from the level's depth in the ground state, and the screening part is positive where the hole is screened less well than in the reference. Satellites, vibrations and surfaces are left out.", "The level's depth is from the crystal's own cell, and the screening part from two runs of the supercell with the same settings, with the hole and without. There the hole's atom is a species of its own, and the others may have softer PAW files.", "The reference was calculated at its measured structure."], "values": {"binding_energy_from_the_fermi_level_eV": 13.8, "binding_energy_shift_eV": -0.4, "initial_state_part_eV": -0.49, "screening_part_eV": 0.09, "binding_energy_from_the_fermi_level_by_site_eV": {"Hf1": 13.62, "Hf2": 13.89}, "binding_energy_shift_by_site_eV": {"Hf1": -0.58, "Hf2": -0.31}, "initial_state_part_by_site_eV": {"Hf1": -0.63, "Hf2": -0.41}, "screening_part_by_site_eV": {"Hf1": 0.05, "Hf2": 0.11}, "counted_from": "the Fermi level", "reference_counted_from": "the Fermi level"}, "structure": {"cell": {"a": 7.001, "c": 3.658}, "sites": [["Hf", "2a", 0, 0, 0], ["Hf", "4h", 0.1732, 0.6732, 0.5], ["Si", "4g", 0.3764, 0.8764, 0]], "relaxed_in": "r²SCAN", "starting_structure": "a calculated one from the Materials Project"}, "ground_state": {"method": "r²SCAN", "program": "our DFT code", "energy_above_hull_meV_per_atom": 0, "magnetic_order": "none"}, "run_times": {"this_property": ["VASP, r²SCAN ground state with its core levels, 2 runs: 29 s (2 atoms, 5,733 k-points) and 73 s (10 atoms, 450 k-points) on 16 vCPUs (AMD EPYC).", "VASP, r²SCAN ΔSCF core-level binding energy from a ground state and a core-hole run, 3 runs: from 7.8 min to 28 min (both of those: 40 atoms, 75 k-points) on 16 vCPUs (AMD EPYC), summing to 44 min.", "Together these used 12 vCPU-hours.", "Its runs, timed or not, include those on its reference."]}}